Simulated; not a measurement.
{"formula": "Na3P11", "space_group": "Pbcn", "property": "electric field gradients and quadrupole couplings", "method": {"name": "r²SCAN", "program": "dft", "known_error": "In our tests on 74 crystals, 83 quadrupole couplings of various elements lay typically 10% from the measured ones, and within 25% four times in five, though small ones can be far off."}, "notes": ["The gradients are for atoms at rest. Vzz is the tensor's principal value of largest size. A coupling is the size of eQVzz/h, for the isotope's tabulated quadrupole moment Q (Stone, IAEA, INDC(NDS)-0833, 2021). A site's number counts its element's sites in the structure's order.", "The remaining notes are on the crystal's structure and ground state.", "The gap in r²SCAN is typically 20 to 30% too narrow, by our tests."], "caution": "Some of these results are doubtful; see the notes after them.", "structure": {"cell": {"a": 9.825, "b": 12.469, "c": 10.493}, "sites": [["Na", "4c", 0, 0.2469, 0.25], ["Na", "8d", 0.2429, 0.4955, 0.5781], ["P", "4c", 0, 0.0047, 0.25], ["P", "8d", 0.019, 0.3537, 0.507], ["P", "8d", 0.0856, 0.1111, 0.8819], ["P", "8d", 0.0882, 0.3861, 0.8156], ["P", "8d", 0.1005, 0.2003, 0.5664], ["P", "8d", 0.1924, 0.2321, 0.7598]], "relaxed_in": "r²SCAN", "starting_structure": "a measured one from the Crystallography Open Database"}, "values": {"sites": {"Na1": {"Vzz_1e21_V_per_m2": -0.49, "asymmetry": 0.34, "Vzz_axis": "towards a neighbouring P", "isotope": "23Na", "quadrupole_coupling_size_MHz": 1.22, "highest_NQR_line_MHz": 0.624}, "Na2": {"Vzz_1e21_V_per_m2": -0.87, "asymmetry": 0.33, "Vzz_axis": "towards a neighbouring P", "isotope": "23Na", "quadrupole_coupling_size_MHz": 2.19, "highest_NQR_line_MHz": 1.12}, "P1": {"Vzz_1e21_V_per_m2": -11.9, "asymmetry": 0.87}, "P2": {"Vzz_1e21_V_per_m2": -12.5, "asymmetry": 0.79}, "P3": {"Vzz_1e21_V_per_m2": -10.3, "asymmetry": 0.34}, "P4": {"Vzz_1e21_V_per_m2": -10.2, "asymmetry": 0.34}, "P5": {"Vzz_1e21_V_per_m2": -10.2, "asymmetry": 0.31}, "P6": {"Vzz_1e21_V_per_m2": -8.63, "asymmetry": 0.03}}}, "ground_state": {"method": "r²SCAN", "program": "dft", "energy_above_hull_meV_per_atom": 0, "magnetic_order": "none"}, "notes_on_the_results": {"notes": ["Where the asymmetry is near 1, Vzz's sign and axis say little."]}, "run_times": {"this_property": ["r²SCAN single point with electric field gradients (56 atoms, 36 k-points): 28 s on 16 vCPUs (AMD EPYC)."]}}